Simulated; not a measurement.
{"formula": "Ca3Si9B36C", "space_group": "R3m", "property": "vacancy", "of": {"defect": "Si vacancy", "site": ["Si", "3a", 0, 0, 0.7116], "ends_as": "B on Si's site beside a vacancy of B", "charge": 0}, "method": {"name": "r²SCAN supercell, relaxed in a fixed cell", "program": "dft", "known_error": "In 25 pure metals the vacancy's energy was 0.3 eV from the measured one on average and up to 1.1 eV off, and five vacancies other than O's in compounds with a gap were 0.2 to 1.1 eV too low; no alloy or metallic compound was checked, and of magnetic compounds only two oxides, whose O vacancies were 0.3 and 0.9 eV too high."}, "notes": ["It is in a supercell of 98 atoms that repeats every 10.1 Å.", "In the compound the chemical potential of Si is at most its element's, and wherever it is lower, the vacancy costs less by as much.", "Only the neutral defect was calculated, though in a crystal with a gap a charged one may cost less.", "An element's sites are numbered in the order in which the structure lists them.", "The remaining notes are on the crystal's structure and ground state.", "The gap in r²SCAN is typically 20 to 30% too narrow, by our tests."], "values": {"formation_energy_with_its_atom_put_in_its_element_eV": 3.57, "element_as": "Si (space group Fd-3m)", "change_of_net_moment_muB": 0.0}, "structure": {"cell": {"a": 10.146, "c": 16.558}, "sites": [["Ca", "9b", 0.1661, 0.8339, 0], ["Si", "3a", 0, 0, 0.0945], ["Si", "3a", 0, 0, 0.2364], ["Si", "3a", 0, 0, 0.7116], ["Si", "9b", 0.1325, 0.8675, 0.2728], ["Si", "9b", 0.1999, 0.8001, 0.7288], ["B", "9b", 0.0858, 0.9142, 0.5632], ["B", "9b", 0.1432, 0.8568, 0.3982], ["B", "9b", 0.1855, 0.8145, 0.6034], ["B", "9b", 0.2366, 0.7634, 0.4367], ["B", "18c", 0.0007, 0.1783, 0.8642], ["B", "18c", 0.0069, 0.2952, 0.5518], ["B", "18c", 0.0393, 0.3631, 0.4505], ["B", "18c", 0.1603, 0.4908, 0.1356], ["C", "3a", 0, 0, 0.6006]], "relaxed_in": "r²SCAN", "starting_structure": "a guess, made by putting other elements into another crystal's structure, and relaxing or resizing it with learned potentials"}, "ground_state": {"method": "r²SCAN", "program": "dft", "energy_above_hull_meV_per_atom": 0, "magnetic_order": "none"}, "notes_on_the_results": {"notes": ["Of the sites that DFT relaxed, the cheapest is Si3.", "Relaxing moves the nearest atoms: 1 C by 0.17 Å inwards; 3 B by 0.13 to 1.59 Å inwards. That counts only the distance from the site, and the whole move is up to 2.32 Å. One B atom moves into the empty site and leaves its own, so the defect is an antisite beside a vacancy of B. The distances that shorten by 0.4 Å or more, to under 3.6 Å, are 1 B–C from 3.28 to 1.60 Å, 2 B–B from 2.95 to 1.76 Å, 1 B–B from 2.89 to 2.47 Å, 1 B–B from 4.69 to 2.57 Å, 1 B–Si from 5.26 to 3.22 Å, 2 B–B from 3.79 to 2.86 Å and 7 more, which may include new bonds.", "The crystal's gap in r²SCAN is 1.87 eV, and the vacancy leaves 2.0 empty states in it, about 0.9 eV above the valence band (from 0.6 to 1.2 eV in this cell).", "A learned potential (PET-OMat) gave DFT its first guesses, and looked for other minima only at other sites. The potential also relaxed nearby atoms of other elements into the empty site. Only its lowest result was a further starting structure for DFT, with one B moved in from 2.0 Å away. That led to the lowest form. A form with the site still empty could persist behind a barrier, which wasn't calculated. Such a starting structure might lower another site too. Such a search can miss a still lower form. Also relaxed: Si1, 0.96 eV higher (its largest move is Si's 0.10 Å and its highest filled level lies about 0.9 eV above the valence band); Si2, 0.96 eV higher (its largest move is Si's 0.14 Å and its highest filled level lies about 0.9 eV above the valence band). That comparison is only on the relaxation's coarser k-points. Further sites were relaxed only with that potential, which can't rule out Si4 and Si5."]}, "run_times": {"this_property": ["The learned potential PET-OMat, relaxations of a supercell with a vacancy (97 atoms, 5 defect positions): 69 s on 16 vCPUs (AMD EPYC).", "r²SCAN relaxation in a fixed cell, 4 runs (97 atoms, 2×2×2 k-mesh): from 14 s (6 steps) to 38 s (spin-polarised, 7 steps) on 16 vCPUs (AMD EPYC), summing to 98 s.", "r²SCAN single point, 7 runs: from 11 s (49 atoms, 50 k-points) to 28 s (97 atoms, 2×2×2 k-mesh, spin-polarised) on 16 vCPUs (AMD EPYC), summing to 2.4 min.", "r²SCAN single point (49 atoms, 16 k-points): 17 s on 4 vCPUs (AMD EPYC).", "r²SCAN relaxation in a fixed cell (97 atoms, 2×2×2 k-mesh, 8 steps): 4.0 min on 4 vCPUs (Intel Xeon).", "r²SCAN relaxation in a fixed cell (98 atoms, 2×2×2 k-mesh, 5 steps): 32 s on 16 vCPUs (Intel Xeon).", "r²SCAN single point, 6 runs (97 atoms): from 25 s (2×2×2 k-mesh) to 3.8 min (2×2×2 k-mesh, spin-polarised) on 4 vCPUs (Intel Xeon), summing to 10 min.", "Together these used 2.5 vCPU-hours.", "Its runs, timed or not, include those on the perfect crystal, but not any shared ones behind its element's energy.", "Besides those, the learned potential PET-OMat, relaxations with an atom of another element moved into the empty site: 14 min on 16 vCPUs (AMD EPYC), for 64 vacancies at once."]}}